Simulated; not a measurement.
{"formula": "Mg3PN", "space_group": "P4/mbm", "property": "infrared spectrum", "method": {"name": "r²SCAN, from the harmonic vibrations at Γ and the Born charges", "program": "dft", "known_error": "In our tests of r²SCAN on 200 measured infrared and Raman lines of 41 crystals, half of the frequencies were within 1.6% and nine in ten within 7%, soft ones worst, but no intensity was compared with a measurement."}, "notes": ["Only a few kinds of bond are examined in naming a mode's motion, so it may also stretch others.", "The lines are at their harmonic, transverse frequencies. Stability away from Γ wasn't calculated. Intensities are areas, averaged over directions and for a mole of the formula as it's written. A relative one has the largest as 100, and is null where symmetry forbids the line. Brackets give the direction of the field that is absorbed. Only the main shares of the kinetic energy are given.", "The remaining notes are on the crystal's structure and ground state.", "The gap in r²SCAN is typically 20 to 30% too narrow, by our tests."], "values": {"infrared_active_lines": 10, "strongest_line_cm-1": 557, "its_intensity_km_per_mol": 1448, "total_intensity_km_per_mol": 5235, "highest_polar_longitudinal_frequency_cm-1": 652, "lines": [{"frequency_cm-1": 129, "symmetry": "B1u", "relative_intensity": null, "raman_active": false, "kinetic_energy": "Mg 58%, P 42%"}, {"frequency_cm-1": 129, "symmetry": "Eu (⊥ c)", "relative_intensity": 51, "raman_active": false, "kinetic_energy": "P 68%, Mg 29%"}, {"frequency_cm-1": 131, "symmetry": "A1g", "relative_intensity": null, "raman_active": true, "kinetic_energy": "Mg 100%"}, {"frequency_cm-1": 154, "symmetry": "Eu (⊥ c)", "relative_intensity": 26, "raman_active": false, "kinetic_energy": "Mg 86%"}, {"frequency_cm-1": 170, "symmetry": "Eu (⊥ c)", "relative_intensity": 17, "raman_active": false, "kinetic_energy": "Mg 89%"}, {"frequency_cm-1": 223, "symmetry": "Eg", "relative_intensity": null, "raman_active": true, "kinetic_energy": "Mg 100%"}, {"frequency_cm-1": 237, "symmetry": "A2u (∥ c)", "relative_intensity": 65, "raman_active": false, "kinetic_energy": "P 66%, Mg 34%"}, {"frequency_cm-1": 260, "symmetry": "Eu (⊥ c)", "relative_intensity": 22, "raman_active": false, "kinetic_energy": "P 68%, Mg 29%"}, {"frequency_cm-1": 260, "symmetry": "B1u", "relative_intensity": null, "raman_active": false, "kinetic_energy": "P 58%, Mg 42%"}, {"frequency_cm-1": 283, "symmetry": "A1u", "relative_intensity": null, "raman_active": false, "kinetic_energy": "Mg 69%, N 31%"}, {"frequency_cm-1": 338, "symmetry": "B1g", "relative_intensity": null, "raman_active": true, "kinetic_energy": "Mg 100%", "motion": "stretches Mg–N"}, {"frequency_cm-1": 339, "symmetry": "Eu (⊥ c)", "relative_intensity": 21, "raman_active": false, "kinetic_energy": "Mg 76%, N 18%"}, {"frequency_cm-1": 342, "symmetry": "A2u (∥ c)", "relative_intensity": 9, "raman_active": false, "kinetic_energy": "Mg 74%, N 19%"}, {"frequency_cm-1": 394, "symmetry": "B2g", "relative_intensity": null, "raman_active": true, "kinetic_energy": "Mg 100%"}, {"frequency_cm-1": 478, "symmetry": "A2g", "relative_intensity": null, "raman_active": false, "kinetic_energy": "Mg 100%", "motion": "stretches Mg–N"}, {"frequency_cm-1": 513, "symmetry": "Eu (⊥ c)", "relative_intensity": 0, "raman_active": false, "kinetic_energy": "N 94%", "motion": "stretches Mg–N"}, {"frequency_cm-1": 557, "symmetry": "Eu (⊥ c)", "relative_intensity": 100, "raman_active": false, "kinetic_energy": "N 70%, Mg 29%", "motion": "stretches Mg–N"}, {"frequency_cm-1": 579, "symmetry": "A1u", "relative_intensity": null, "raman_active": false, "kinetic_energy": "N 69%, Mg 31%", "motion": "stretches Mg–N"}, {"frequency_cm-1": 580, "symmetry": "A2u (∥ c)", "relative_intensity": 49, "raman_active": false, "kinetic_energy": "N 69%, Mg 30%", "motion": "stretches Mg–N"}]}, "structure": {"cell": {"a": 5.858, "c": 4.184}, "sites": [["Mg", "2a", 0, 0, 0], ["Mg", "4h", 0.2059, 0.7059, 0.5], ["P", "2d", 0, 0.5, 0], ["N", "2b", 0, 0, 0.5]], "relaxed_in": "r²SCAN", "starting_structure": "a calculated one from the Open Quantum Materials Database"}, "ground_state": {"method": "r²SCAN", "program": "dft", "energy_above_hull_meV_per_atom": 0, "magnetic_order": "none"}, "notes_on_the_results": {"notes": ["By symmetry, the optical modes are A1g + B1g + B2g + Eg, seen in Raman spectra alone; 3A2u + 7Eu, seen in infrared spectra alone; and 2A1u + A2g + 2B1u, seen in neither.", "The Born charges, as means over directions and each element's atoms, are 2.23 for Mg, −3.35 for P and −3.33 for N. A line's dipole needn't follow from the mean Born charges, since their principal values run from 1.69 to 2.54 for Mg."]}, "run_times": {"this_property": ["r²SCAN DFPT Γ-point phonons, permittivity and Born charges with their ground state (10 atoms, 175 k-points, further k-points of its own for the field's response): 24 s on 16 vCPUs (AMD EPYC)."]}}